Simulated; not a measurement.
{"formula": "CeVO3", "space_group": "P2_1/c", "property": "infrared spectrum", "method": {"name": "r²SCAN+U (U = 1 eV on Ce and 1 eV on V), from the harmonic vibrations at Γ and the Born charges, with those charges from Berry phases, and with the electronic permittivity in PBEsol+U (U = 4 eV on Ce and 2.4 eV on V)", "program": "dft", "known_error": "In our tests of r²SCAN on 200 measured infrared and Raman lines of 41 crystals, half of the frequencies were within 1.6% and nine in ten within 7%, soft ones worst, but no intensity was compared with a measurement; none of those tests was on a magnet."}, "notes": ["By symmetry, the optical modes are 12Ag + 12Bg, seen in Raman spectra alone; and 17Au + 16Bu, seen in infrared spectra alone.", "Only a few kinds of bond are examined in naming a mode's motion, so it may also stretch others.", "The magnetic order has less symmetry than the atoms, and the modes are averaged over its domains, so any splitting that it causes is left out.", "The lines are at their harmonic, transverse frequencies. Stability away from Γ wasn't calculated. Intensities are areas, averaged over directions and for a mole of the formula as it's written. A relative one has the largest as 100, and is null where symmetry forbids the line. Brackets give the direction of the field that is absorbed. Only the main shares of the kinetic energy are given.", "The remaining notes are on the crystal's structure and ground state.", "In our tests on oxides, the gap in r²SCAN with a U missed measured ones by 0.5 eV on average, and was about as often too wide as too narrow.", "r²SCAN+U can choose the wrong magnetic order, or give one to a crystal that really has none.", "With a U, an order of the d orbitals can distort a crystal far more than it really does."], "caution": "Some of these results are doubtful; see the notes after them.", "structure": {"cell": {"a": 7.709, "b": 5.515, "c": 5.655, "beta": 90.19}, "sites": [["Ce", "4e", 0.2501, 0.0102, 0.459], ["V", "2a", 0, 0, 0], ["V", "2b", 0.5, 0, 0], ["O", "4e", 0.0419, 0.2108, 0.7023], ["O", "4e", 0.25, 0.5784, 0.5181], ["O", "4e", 0.4574, 0.2016, 0.7134]], "relaxed_in": "r²SCAN+U (U = 1 eV on Ce and 1 eV on V)", "starting_structure": "a measured one from the Crystallography Open Database"}, "values": {"infrared_active_lines": 33, "strongest_line_cm-1": 546, "its_intensity_km_per_mol": 569, "total_intensity_km_per_mol": 5306, "highest_polar_longitudinal_frequency_cm-1": 649, "lines": [{"frequency_cm-1": 87, "symmetry": "Au (∥ b)", "relative_intensity": 0, "raman_active": false, "kinetic_energy": "Ce 95%"}, {"frequency_cm-1": 97, "symmetry": "Ag", "relative_intensity": null, "raman_active": true, "kinetic_energy": "Ce 96%"}, {"frequency_cm-1": 101, "symmetry": "Bg", "relative_intensity": null, "raman_active": true, "kinetic_energy": "Ce 98%"}, {"frequency_cm-1": 115, "symmetry": "Bu (⊥ b)", "relative_intensity": 1, "raman_active": false, "kinetic_energy": "Ce 86%"}, {"frequency_cm-1": 121, "symmetry": "Au (∥ b)", "relative_intensity": 2, "raman_active": false, "kinetic_energy": "Ce 87%"}, {"frequency_cm-1": 129, "symmetry": "Ag", "relative_intensity": null, "raman_active": true, "kinetic_energy": "Ce 81%, O 19%"}, {"frequency_cm-1": 137, "symmetry": "Bg", "relative_intensity": null, "raman_active": true, "kinetic_energy": "Ce 98%"}, {"frequency_cm-1": 146, "symmetry": "Bg", "relative_intensity": null, "raman_active": true, "kinetic_energy": "Ce 100%"}, {"frequency_cm-1": 158, "symmetry": "Bu (⊥ b)", "relative_intensity": 55, "raman_active": false, "kinetic_energy": "O 38%, Ce 36%, V 26%"}, {"frequency_cm-1": 165, "symmetry": "Ag", "relative_intensity": null, "raman_active": true, "kinetic_energy": "Ce 79%, O 21%"}, {"frequency_cm-1": 167, "symmetry": "Au (∥ b)", "relative_intensity": 52, "raman_active": false, "kinetic_energy": "Ce 35%, O 33%, V 31%"}, {"frequency_cm-1": 174, "symmetry": "Bu (⊥ b)", "relative_intensity": 48, "raman_active": false, "kinetic_energy": "Ce 36%, V 34%, O 30%"}, {"frequency_cm-1": 181, "symmetry": "Au (∥ b)", "relative_intensity": 6, "raman_active": false, "kinetic_energy": "V 49%, O 42%"}, {"frequency_cm-1": 187, "symmetry": "Ag", "relative_intensity": null, "raman_active": true, "kinetic_energy": "O 87%"}, {"frequency_cm-1": 190, "symmetry": "Bu (⊥ b)", "relative_intensity": 7, "raman_active": false, "kinetic_energy": "V 59%, O 32%"}, {"frequency_cm-1": 196, "symmetry": "Bg", "relative_intensity": null, "raman_active": true, "kinetic_energy": "O 100%"}, {"frequency_cm-1": 198, "symmetry": "Ag", "relative_intensity": null, "raman_active": true, "kinetic_energy": "O 82%, Ce 18%"}, {"frequency_cm-1": 231, "symmetry": "Au (∥ b)", "relative_intensity": 0, "raman_active": false, "kinetic_energy": "V 88%"}, {"frequency_cm-1": 263, "symmetry": "Au (∥ b)", "relative_intensity": 0, "raman_active": false, "kinetic_energy": "O 71%, V 26%"}, {"frequency_cm-1": 266, "symmetry": "Bu (⊥ b)", "relative_intensity": 0, "raman_active": false, "kinetic_energy": "O 63%, V 37%"}, {"frequency_cm-1": 281, "symmetry": "Ag", "relative_intensity": null, "raman_active": true, "kinetic_energy": "O 98%"}, {"frequency_cm-1": 283, "symmetry": "Au (∥ b)", "relative_intensity": 0, "raman_active": false, "kinetic_energy": "O 83%, V 16%"}, {"frequency_cm-1": 291, "symmetry": "Bg", "relative_intensity": null, "raman_active": true, "kinetic_energy": "O 98%"}, {"frequency_cm-1": 299, "symmetry": "Bu (⊥ b)", "relative_intensity": 14, "raman_active": false, "kinetic_energy": "O 52%, V 46%"}, {"frequency_cm-1": 304, "symmetry": "Au (∥ b)", "relative_intensity": 7, "raman_active": false, "kinetic_energy": "O 86%"}, {"frequency_cm-1": 316, "symmetry": "Bu (⊥ b)", "relative_intensity": 23, "raman_active": false, "kinetic_energy": "O 55%, V 40%"}, {"frequency_cm-1": 323, "symmetry": "Ag", "relative_intensity": null, "raman_active": true, "kinetic_energy": "O 97%"}, {"frequency_cm-1": 330, "symmetry": "Bu (⊥ b)", "relative_intensity": 79, "raman_active": false, "kinetic_energy": "O 54%, V 45%"}, {"frequency_cm-1": 332, "symmetry": "Bg", "relative_intensity": null, "raman_active": true, "kinetic_energy": "O 99%"}, {"frequency_cm-1": 341, "symmetry": "Bu (⊥ b)", "relative_intensity": 41, "raman_active": false, "kinetic_energy": "V 78%, O 21%"}, {"frequency_cm-1": 347, "symmetry": "Au (∥ b)", "relative_intensity": 37, "raman_active": false, "kinetic_energy": "V 79%, O 20%"}, {"frequency_cm-1": 350, "symmetry": "Ag", "relative_intensity": null, "raman_active": true, "kinetic_energy": "O 94%"}, {"frequency_cm-1": 356, "symmetry": "Au (∥ b)", "relative_intensity": 1, "raman_active": false, "kinetic_energy": "V 70%, O 29%"}, {"frequency_cm-1": 359, "symmetry": "Bu (⊥ b)", "relative_intensity": 68, "raman_active": false, "kinetic_energy": "V 55%, O 44%"}, {"frequency_cm-1": 364, "symmetry": "Au (∥ b)", "relative_intensity": 2, "raman_active": false, "kinetic_energy": "O 52%, V 47%"}, {"frequency_cm-1": 369, "symmetry": "Au (∥ b)", "relative_intensity": 44, "raman_active": false, "kinetic_energy": "V 60%, O 38%"}, {"frequency_cm-1": 373, "symmetry": "Bu (⊥ b)", "relative_intensity": 88, "raman_active": false, "kinetic_energy": "O 66%, V 34%"}, {"frequency_cm-1": 389, "symmetry": "Au (∥ b)", "relative_intensity": 85, "raman_active": false, "kinetic_energy": "O 55%, V 44%"}, {"frequency_cm-1": 401, "symmetry": "Bg", "relative_intensity": null, "raman_active": true, "kinetic_energy": "O 100%"}, {"frequency_cm-1": 416, "symmetry": "Bg", "relative_intensity": null, "raman_active": true, "kinetic_energy": "O 100%"}, {"frequency_cm-1": 419, "symmetry": "Bu (⊥ b)", "relative_intensity": 21, "raman_active": false, "kinetic_energy": "O 56%, V 41%"}, {"frequency_cm-1": 423, "symmetry": "Ag", "relative_intensity": null, "raman_active": true, "kinetic_energy": "O 100%"}, {"frequency_cm-1": 439, "symmetry": "Au (∥ b)", "relative_intensity": 0, "raman_active": false, "kinetic_energy": "O 81%, V 16%"}, {"frequency_cm-1": 474, "symmetry": "Bg", "relative_intensity": null, "raman_active": true, "kinetic_energy": "O 100%"}, {"frequency_cm-1": 504, "symmetry": "Bu (⊥ b)", "relative_intensity": 1, "raman_active": false, "kinetic_energy": "O 87%", "motion": "stretches V–O"}, {"frequency_cm-1": 508, "symmetry": "Au (∥ b)", "relative_intensity": 5, "raman_active": false, "kinetic_energy": "O 90%", "motion": "stretches V–O"}, {"frequency_cm-1": 515, "symmetry": "Bu (⊥ b)", "relative_intensity": 90, "raman_active": false, "kinetic_energy": "O 91%", "motion": "stretches V–O"}, {"frequency_cm-1": 520, "symmetry": "Bu (⊥ b)", "relative_intensity": 0, "raman_active": false, "kinetic_energy": "O 76%, V 23%"}, {"frequency_cm-1": 529, "symmetry": "Au (∥ b)", "relative_intensity": 32, "raman_active": false, "kinetic_energy": "O 92%", "motion": "stretches V–O"}, {"frequency_cm-1": 534, "symmetry": "Bg", "relative_intensity": null, "raman_active": true, "kinetic_energy": "O 100%", "motion": "stretches V–O"}, {"frequency_cm-1": 535, "symmetry": "Au (∥ b)", "relative_intensity": 21, "raman_active": false, "kinetic_energy": "O 91%", "motion": "stretches V–O"}, {"frequency_cm-1": 536, "symmetry": "Ag", "relative_intensity": null, "raman_active": true, "kinetic_energy": "O 100%", "motion": "stretches V–O"}, {"frequency_cm-1": 543, "symmetry": "Ag", "relative_intensity": null, "raman_active": true, "kinetic_energy": "O 100%", "motion": "stretches V–O"}, {"frequency_cm-1": 546, "symmetry": "Bu (⊥ b)", "relative_intensity": 100, "raman_active": false, "kinetic_energy": "O 93%", "motion": "stretches V–O"}, {"frequency_cm-1": 643, "symmetry": "Ag", "relative_intensity": null, "raman_active": true, "kinetic_energy": "O 99%", "motion": "stretches V–O"}, {"frequency_cm-1": 660, "symmetry": "Bg", "relative_intensity": null, "raman_active": true, "kinetic_energy": "O 100%", "motion": "stretches V–O"}, {"frequency_cm-1": 676, "symmetry": "Bg", "relative_intensity": null, "raman_active": true, "kinetic_energy": "O 100%", "motion": "stretches V–O"}]}, "ground_state": {"method": "r²SCAN+U", "program": "dft", "energy_above_hull_meV_per_atom": 0, "magnetic_order": "ferrimagnetic", "kind_of_order_is_decided_in_this_method": false}, "notes_on_the_results": {"notes": ["HSE06 gave no electronic permittivity. The hybrid's run starts from a semilocal one with whole bands filled, and that did not reach self-consistency, as can happen where it has no gap. So PBEsol stood in for HSE06, with a U of 4 eV on Ce and 2.4 eV on V. In our tests PBEsol+U's value was 8 to 34% above HSE06's in seven magnets, and 81% in one with a narrow gap, so it doesn't compare well with another crystal's in HSE06.", "The second strongest line, at 515 cm⁻¹, is 90% as strong as the strongest, so a small error could make them change places.", "The Born charges, as means over directions and each element's atoms, are 4.32 for Ce, 3.67 for V and −2.66 for O. A line's dipole needn't follow from the mean Born charges, since their principal values run from 2.78 to 4.20 for V and from −3.79 to −1.91 for O.", "The remaining notes are on the crystal's structure and ground state.", "The crystal's structure is within 0.1 Å of space group Pnma.", "The crystal's relaxation began in space group Pnma with 20 atoms in the primitive cell, and didn't keep that symmetry.", "One compound that might be among its lowest competing phases, Ce₁₆O₂₇ (from the Materials Project, space group P1, with 86 atoms in its primitive cell), went uncalculated, so the energy above the hull may be too low.", "Learned potentials relaxed some other structures of this formula and put them higher, and DFT didn't calculate them, so one may still be lower.", "The magnetic order is undecided, since the lowest states are too close to rank with confidence.", "The gap depends on the order: in r²SCAN+U and on the same k-points, another state, with opposed spins and no net moment, has a gap that is 0.10 eV wider."]}, "run_times": {"this_property": ["r²SCAN+U finite-difference Γ-point phonons with their ground state (20 atoms, 96 k-points, spin-polarised): 2.7 h on 16 vCPUs (AMD EPYC).", "r²SCAN+U single point with Berry-phase polarisation, 61 runs (20 atoms, 245 k-points, spin-polarised): 4.4 to 12 min each on 16 vCPUs (AMD EPYC), summing to 8.9 h.", "HSE06 single point (20 atoms, 36 k-points, spin-polarised): 48 min on 16 vCPUs (AMD EPYC).", "HSE06 DFPT permittivity and Born charges with their ground state, with its SCF unconverged, 2 runs (20 atoms, 36 k-points, spin-polarised): 83 s to 2.5 min each on 32 vCPUs (AMD EPYC).", "PBEsol+U single point, with its SCF unconverged (20 atoms, 36 k-points, spin-polarised): 14 min on 4 vCPUs (AMD EPYC).", "PBEsol+U single point, 2 runs (20 atoms, spin-polarised): 76 s (168 k-points) and 5.7 min (36 k-points) on 16 vCPUs (AMD EPYC).", "PBEsol+U single point, 3 runs (20 atoms, spin-polarised): from 28 s (24 k-points, light settings) to 50 s (36 k-points) on 4 vCPUs (AMD EPYC), summing to 1.9 min.", "PBEsol+U search for the lowest filling of the orbitals, 2 runs (20 atoms, 12 k-points, spin-polarised, light settings): 14 s to 5.5 min each on 4 vCPUs (AMD EPYC).", "PBEsol+U single point with band energies, 2 runs (20 atoms, 168 k-points, spin-polarised): 72 s (bands at 78 k-points) and 77 s (bands at 147 k-points) on 16 vCPUs (AMD EPYC).", "PBEsol+U DFPT permittivity and Born charges with their ground state (20 atoms, 96 k-points, 192-point k-mesh for the field's response in a reduced basis, spin-polarised): 10 min on 16 vCPUs (AMD EPYC).", "Together these used 206 vCPU-hours."]}}